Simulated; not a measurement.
{"formula": "Ag2IrF6", "space_group": "C2/m", "property": "electronic permittivity and Born charges", "method": {"name": "HSE06 perturbation theory, with the ions held, on the structure from r²SCAN, in its magnetic order", "program": "dft", "known_error": "In our tests of HSE06 on 15 magnetic insulators, beside four in which it gave no value or didn't finish, the electronic permittivity was typically 6% from the measured one, and no crystal's mean error was much over 10%, except in two compounds of Eu, whose values were 20 and 51% too high, but no tested crystal had a moment on a 4d or 5d metal."}, "notes": ["The indices and the reflectance, at normal incidence, hold well below the gap and above the vibrations, and the polarisability is by Clausius and Mossotti's relation. A single permittivity is a mean over directions, and the single index and the reflectance follow from the mean electronic permittivity. The principal indices are listed lowest first, and the birefringence is their spread.", "Tensors have x along a and y in the plane of a and b, and a Born tensor is that of the atom at its site's listed position, with a row for each direction of the field. An element's sites are numbered in the structure's order.", "The remaining notes are on the crystal's structure and ground state.", "The ground state's two gaps alone don't show whether spin–orbit coupling has inverted the bands.", "The magnetic orders were compared without spin–orbit coupling, which is strong on Ir, and can change which is lowest.", "r²SCAN can choose the wrong magnetic order, or give one to a crystal that really has none."], "caution": "Some of these results are doubtful; see the notes after them.", "values": {"electronic_permittivity": 3.06, "refractive_index": 1.75, "principal_refractive_indices": [1.727, 1.739, 1.78], "birefringence": 0.052, "reflectance_below_the_gap": 0.074, "electronic_polarisability_Å3_per_formula_unit": 12.9, "electronic_permittivity_tensor": [[3.14, 0, -0.06], [0, 2.98, 0], [-0.06, 0, 3.05]], "born_charges_e": [{"site": "Ag", "mean": 1.43, "tensor": [[1.56, 0, 0], [0, 1.34, 0], [0.04, 0, 1.39]]}, {"site": "Ir", "mean": 3.84, "tensor": [[4.07, 0, -0.15], [0, 3.55, 0], [-0.26, 0, 3.91]]}, {"site": "F1", "mean": -1.14, "tensor": [[-1.81, 0, 0.82], [0, -0.58, 0], [0.99, 0, -1.02]]}, {"site": "F2", "mean": -1.11, "tensor": [[-0.89, -0.35, -0.37], [-0.31, -1.27, -0.72], [-0.45, -0.77, -1.16]]}]}, "structure": {"cell": {"a": 5.83, "b": 9.37, "c": 4.873, "beta": 94.4}, "sites": [["Ag", "4g", 0, 0.3484, 0], ["Ir", "2c", 0, 0, 0.5], ["F", "4i", 0.2748, 0, 0.3023], ["F", "8j", 0.1413, 0.1484, 0.742]], "relaxed_in": "r²SCAN", "starting_structure": "a calculated one, made by putting other elements into a structure from the Materials Project or the Crystallography Open Database and relaxing it with the learned potential PET-OMat"}, "ground_state": {"method": "r²SCAN", "program": "dft", "energy_above_hull_meV_per_atom": 0, "magnetic_order": "ferromagnetic", "kind_of_order_is_decided_in_this_method": false}, "notes_on_the_results": {"notes": ["Where the gap without exact exchange is narrow or closed, as it is here, HSE06's electronic permittivity can be far off.", "Spin–orbit coupling may invert the bands, and these values, which leave it out, could then be far off.", "The structure's stability wasn't tested in HSE06. In PBEsol+U a vibration at Γ is imaginary, at 392i cm⁻¹.", "The remaining notes are on the crystal's structure and ground state.", "The crystal's relaxation began in space group P-31m with 9 atoms in the primitive cell, and didn't keep that symmetry.", "The magnetic order is undecided, since the lowest states are too close to rank with confidence.", "The gap depends on the order: in r²SCAN and on the same k-points, another state, with opposed spins and no net moment, has a gap that is 0.10 eV wider.", "Without a U, the gap in r²SCAN of a compound with moments on an open d shell can be several times too narrow.", "Spin–orbit coupling takes the ground state's largest spin moment from 0.49 to 0.33 μB."]}, "run_times": {"this_property": ["HSE06 single point (9 atoms, 64 k-points, spin-polarised): 28 s on 16 vCPUs (AMD EPYC).", "HSE06 DFPT permittivity and Born charges with their ground state (9 atoms, 64 k-points, further k-points of its own for the field's response, spin-polarised): 4.3 min on 32 vCPUs (AMD EPYC).", "Together these used 2.4 vCPU-hours."]}}